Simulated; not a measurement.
{"formula": "Cr(SO4)F", "space_group": "P-1", "property": "infrared spectrum", "method": {"name": "r²SCAN+U (U = 1 eV on Cr), from the harmonic vibrations at Γ and the Born charges, with those charges from Berry phases, and with the electronic permittivity in HSE06", "program": "dft", "known_error": "In our tests of r²SCAN on 200 measured infrared and Raman lines of 41 crystals, half of the frequencies were within 1.6% and nine in ten within 7%, soft ones worst, but no intensity was compared with a measurement; none of those tests was on a magnet."}, "notes": ["In our tests HSE06's electronic permittivity was 5% below the measured one in MnO, and 7 to 25% below PBEsol+U's in four oxides.", "By symmetry, the optical modes are 18Ag, seen in Raman spectra alone; and 21Au, seen in infrared spectra alone.", "Only a few kinds of bond are examined in naming a mode's motion, so it may also stretch others.", "The lines are at their harmonic, transverse frequencies. Stability away from Γ wasn't calculated. Intensities are areas, averaged over directions and for a mole of the formula as it's written. A relative one has the largest as 100, and is null where symmetry forbids the line. Only the main shares of the kinetic energy are given.", "The remaining notes are on the crystal's structure and ground state.", "In our tests on oxides, the gap in r²SCAN with a U missed measured ones by 0.5 eV on average, and was about as often too wide as too narrow.", "r²SCAN+U can choose the wrong magnetic order, or give one to a crystal that really has none."], "structure": {"cell": {"a": 5.146, "b": 5.081, "c": 7.279, "alpha": 67.93, "beta": 68.33, "gamma": 83.43}, "sites": [["Cr", "1a", 0, 0, 0], ["Cr", "1g", 0, 0.5, 0.5], ["S", "2i", 0.3577, 0.0674, 0.2627], ["O", "2i", 0.2383, 0.1972, 0.4252], ["O", "2i", 0.2131, 0.1684, 0.1079], ["O", "2i", 0.3445, 0.8452, 0.8451], ["O", "2i", 0.3344, 0.7544, 0.3667], ["F", "2i", 0.0598, 0.3523, 0.7643]], "relaxed_in": "r²SCAN+U (U = 1 eV on Cr)", "starting_structure": "a calculated one from the Open Quantum Materials Database"}, "values": {"infrared_active_lines": 21, "strongest_line_cm-1": 1102, "its_intensity_km_per_mol": 1677, "total_intensity_km_per_mol": 6031, "highest_polar_longitudinal_frequency_cm-1": 1261, "lines": [{"frequency_cm-1": 78, "symmetry": "Ag", "relative_intensity": null, "raman_active": true, "kinetic_energy": "O 84%", "motion": "turns SO₄ groups"}, {"frequency_cm-1": 135, "symmetry": "Ag", "relative_intensity": null, "raman_active": true, "kinetic_energy": "O 62%, S 19%, F 18%", "motion": "shifts SO₄ groups"}, {"frequency_cm-1": 137, "symmetry": "Au", "relative_intensity": 0, "raman_active": false, "kinetic_energy": "O 73%, Cr 22%", "motion": "turns SO₄ groups"}, {"frequency_cm-1": 155, "symmetry": "Au", "relative_intensity": 0, "raman_active": false, "kinetic_energy": "O 73%, Cr 21%", "motion": "turns SO₄ groups"}, {"frequency_cm-1": 180, "symmetry": "Ag", "relative_intensity": null, "raman_active": true, "kinetic_energy": "O 87%"}, {"frequency_cm-1": 225, "symmetry": "Ag", "relative_intensity": null, "raman_active": true, "kinetic_energy": "F 66%, O 26%"}, {"frequency_cm-1": 226, "symmetry": "Au", "relative_intensity": 2, "raman_active": false, "kinetic_energy": "Cr 41%, O 34%"}, {"frequency_cm-1": 234, "symmetry": "Au", "relative_intensity": 0, "raman_active": false, "kinetic_energy": "O 54%, Cr 22%, F 22%"}, {"frequency_cm-1": 251, "symmetry": "Au", "relative_intensity": 0, "raman_active": false, "kinetic_energy": "F 64%, O 19%"}, {"frequency_cm-1": 261, "symmetry": "Au", "relative_intensity": 1, "raman_active": false, "kinetic_energy": "F 44%, Cr 29%, O 23%"}, {"frequency_cm-1": 270, "symmetry": "Ag", "relative_intensity": null, "raman_active": true, "kinetic_energy": "O 76%"}, {"frequency_cm-1": 286, "symmetry": "Ag", "relative_intensity": null, "raman_active": true, "kinetic_energy": "O 70%, S 15%"}, {"frequency_cm-1": 294, "symmetry": "Ag", "relative_intensity": null, "raman_active": true, "kinetic_energy": "O 46%, F 39%, S 15%"}, {"frequency_cm-1": 308, "symmetry": "Au", "relative_intensity": 14, "raman_active": false, "kinetic_energy": "Cr 66%, O 28%"}, {"frequency_cm-1": 312, "symmetry": "Ag", "relative_intensity": null, "raman_active": true, "kinetic_energy": "O 51%, F 39%"}, {"frequency_cm-1": 328, "symmetry": "Au", "relative_intensity": 9, "raman_active": false, "kinetic_energy": "O 51%, Cr 43%"}, {"frequency_cm-1": 370, "symmetry": "Au", "relative_intensity": 24, "raman_active": false, "kinetic_energy": "Cr 52%, O 41%"}, {"frequency_cm-1": 394, "symmetry": "Au", "relative_intensity": 5, "raman_active": false, "kinetic_energy": "Cr 61%, O 32%"}, {"frequency_cm-1": 431, "symmetry": "Ag", "relative_intensity": null, "raman_active": true, "kinetic_energy": "O 100%", "motion": "bends SO₄ groups"}, {"frequency_cm-1": 436, "symmetry": "Au", "relative_intensity": 6, "raman_active": false, "kinetic_energy": "O 65%, Cr 21%", "motion": "bends SO₄ groups"}, {"frequency_cm-1": 482, "symmetry": "Au", "relative_intensity": 1, "raman_active": false, "kinetic_energy": "Cr 55%, O 26%, F 17%", "motion": "stretches Cr–F"}, {"frequency_cm-1": 498, "symmetry": "Ag", "relative_intensity": null, "raman_active": true, "kinetic_energy": "O 95%", "motion": "bends SO₄ groups"}, {"frequency_cm-1": 516, "symmetry": "Au", "relative_intensity": 31, "raman_active": false, "kinetic_energy": "F 65%, Cr 25%", "motion": "stretches Cr–F"}, {"frequency_cm-1": 520, "symmetry": "Au", "relative_intensity": 8, "raman_active": false, "kinetic_energy": "O 78%", "motion": "bends SO₄ groups"}, {"frequency_cm-1": 559, "symmetry": "Ag", "relative_intensity": null, "raman_active": true, "kinetic_energy": "F 97%", "motion": "stretches Cr–F"}, {"frequency_cm-1": 605, "symmetry": "Au", "relative_intensity": 4, "raman_active": false, "kinetic_energy": "O 69%, S 25%", "motion": "bends SO₄ groups"}, {"frequency_cm-1": 608, "symmetry": "Ag", "relative_intensity": null, "raman_active": true, "kinetic_energy": "O 76%, S 24%", "motion": "bends SO₄ groups"}, {"frequency_cm-1": 631, "symmetry": "Ag", "relative_intensity": null, "raman_active": true, "kinetic_energy": "O 73%, S 27%", "motion": "bends SO₄ groups"}, {"frequency_cm-1": 639, "symmetry": "Au", "relative_intensity": 0, "raman_active": false, "kinetic_energy": "O 68%, S 24%", "motion": "bends SO₄ groups"}, {"frequency_cm-1": 653, "symmetry": "Ag", "relative_intensity": null, "raman_active": true, "kinetic_energy": "O 74%, S 25%", "motion": "bends SO₄ groups"}, {"frequency_cm-1": 673, "symmetry": "Au", "relative_intensity": 2, "raman_active": false, "kinetic_energy": "O 72%, S 20%", "motion": "bends SO₄ groups"}, {"frequency_cm-1": 1042, "symmetry": "Au", "relative_intensity": 17, "raman_active": false, "kinetic_energy": "O 92%", "motion": "stretches S–O"}, {"frequency_cm-1": 1052, "symmetry": "Ag", "relative_intensity": null, "raman_active": true, "kinetic_energy": "O 96%", "motion": "stretches S–O symmetrically"}, {"frequency_cm-1": 1077, "symmetry": "Au", "relative_intensity": 58, "raman_active": false, "kinetic_energy": "O 60%, S 40%", "motion": "stretches S–O antisymmetrically"}, {"frequency_cm-1": 1100, "symmetry": "Au", "relative_intensity": 74, "raman_active": false, "kinetic_energy": "O 61%, S 38%", "motion": "stretches S–O antisymmetrically"}, {"frequency_cm-1": 1102, "symmetry": "Ag", "relative_intensity": null, "raman_active": true, "kinetic_energy": "O 60%, S 40%", "motion": "stretches S–O antisymmetrically"}, {"frequency_cm-1": 1102, "symmetry": "Au", "relative_intensity": 100, "raman_active": false, "kinetic_energy": "O 58%, S 42%", "motion": "stretches S–O antisymmetrically"}, {"frequency_cm-1": 1114, "symmetry": "Ag", "relative_intensity": null, "raman_active": true, "kinetic_energy": "O 63%, S 37%", "motion": "stretches S–O antisymmetrically"}, {"frequency_cm-1": 1195, "symmetry": "Ag", "relative_intensity": null, "raman_active": true, "kinetic_energy": "O 59%, S 40%", "motion": "stretches S–O antisymmetrically"}]}, "ground_state": {"method": "r²SCAN+U", "program": "dft", "energy_above_hull_meV_per_atom": 0, "magnetic_order": "antiferromagnetic"}, "notes_on_the_results": {"notes": ["The Born charges, as means over directions and each element's atoms, are 3.67 for Cr, 4.38 for S, −1.71 for O and −1.20 for F. A line's dipole needn't follow from the mean Born charges, since their principal values run from 2.63 to 4.45 for Cr, from −3.56 to −0.86 for O and from −2.45 to −0.55 for F."]}, "run_times": {"this_property": ["r²SCAN+U finite-difference Γ-point phonons with their ground state (28 atoms, 40 k-points, spin-polarised): 8.5 min on 16 vCPUs (Intel Xeon).", "r²SCAN+U single point with Berry-phase polarisation, 43 runs (28 atoms, 60 k-points, spin-polarised): 16 to 76 s each on 16 vCPUs, summing to 27 min.", "HSE06 single point (28 atoms, 12 k-points, spin-polarised): 43 s on 16 vCPUs (Intel Xeon).", "HSE06 DFPT permittivity and Born charges with their ground state (28 atoms, 12 k-points, further k-points of its own for the field's response, spin-polarised): 7.3 min on 32 vCPUs (Intel Xeon).", "Together these used 14 vCPU-hours."]}}